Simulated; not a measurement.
{"formula": "PtInGa", "space_group": "Pnma", "property": "relaxed structure and formation energy", "method": {"name": "r²SCAN", "program": "our DFT code", "known_error": "On alloys and other crystals with few anions or none in our tests, it missed measured formation enthalpies by 0.05 eV per atom and volumes by 1.5% on average. Its competing phases and elements may have used any of our builds. Put on one zero, their energies agreed within 0.13 meV per atom in nine of ten, but about one magnetic run in fifty ended in another state."}, "notes": ["A learned potential took the relaxation's first steps, and DFT finished it. No distortion of lower symmetry was looked for, except any that an order of spins or orbitals brings, so the crystal may be unstable against one.", "The values with spin–orbit coupling rest on a further run, with no atom moved. All the others leave it out. In our tests on six compounds, our DFT code and VASP differed by 0.01 eV per atom on average in the coupling's effect on the formation energy.", "The hull is built from a list of measured and predicted phases of these elements, in the same method. Most of those were relaxed by a learned potential and then loosely by DFT, which in a few left the potential's cell as it was.", "In our tests the cohesive energies of 22 transition metals missed by 0.4 eV per atom on average, and a compound carries its elements' errors in proportion.", "The states at the Fermi level are averaged over about 0.1 eV.", "The formation energy is relative to fcc Pt, tetragonal In and α-Ga.", "Our list of phases has no other structure of this formula, so none was compared."], "structure": {"cell": {"a": 8.858, "b": 4.357, "c": 6.128}, "sites": [["Pt", "4c", 0.1202, 0.25, 0.2213], ["In", "4c", 0.3768, 0.25, 0.9902], ["Ga", "4c", 0.3705, 0.25, 0.4876]], "relaxed_in": "r²SCAN", "before_relaxation": {"source": "a calculated one from the Alexandria database", "space_group": "Pnma", "cell": {"a": 8.993, "b": 4.341, "c": 6.255}, "sites": [["Pt", "4c", 0.1201, 0.25, 0.2195], ["In", "4c", 0.3767, 0.25, 0.9929], ["Ga", "4c", 0.3706, 0.25, 0.4846]]}}, "values": {"formation_energy_eV_per_atom": -0.581, "energy_above_hull_meV_per_atom": 38, "cohesive_energy_eV_per_atom": 4.22, "band_gap_eV": 0.0, "states_at_fermi_level_per_eV_per_atom": 0.38, "unenhanced_sommerfeld_coefficient_mJ_per_K2_per_mol_of_atoms": 0.89, "density_g_per_cm3": 10.66, "volume_Å3_per_atom": 19.71, "magnetic_order": "none", "formation_energy_with_spin_orbit_eV_per_atom": -0.567, "band_gap_with_spin_orbit_eV": 0.0, "states_at_fermi_level_with_spin_orbit_per_eV_per_atom": 0.39, "dimensions_of_bonding": 3, "is_polar": false, "nearest_neighbours_Å": {"Pt–Ga": 2.56, "Pt–In": 2.68}, "neighbours": {"Pt": "4 Ga (1 at 2.56, 2 at 2.61 and 1 at 2.75 Å) and 4 In (1 at 2.68, 2 at 2.73 and 1 at 2.79 Å)", "In": "4 Pt (1 at 2.68, 2 at 2.73 and 1 at 2.79 Å), 4 Ga (1 at 3.05, 1 at 3.08 and 2 at 3.09 Å) and 2 In at 3.09 Å", "Ga": "4 Pt (1 at 2.56, 2 at 2.61 and 1 at 2.75 Å), 4 In (1 at 3.05, 1 at 3.08 and 2 at 3.09 Å) and 2 Ga at 3.17 Å"}, "lowest_mixture_of_other_formulas": [{"formula": "PtGa2", "space_group": "Fm-3m", "share_of_atoms": 0.5, "formation_energy_eV_per_atom": -0.63, "structure_is_from": "the Materials Project"}, {"formula": "PtIn2", "space_group": "Fm-3m", "share_of_atoms": 0.5, "formation_energy_eV_per_atom": -0.608, "structure_is_from": "the Materials Project"}], "energy_above_that_mixture_meV_per_atom": 38}, "notes_on_the_results": {"notes": ["No lower state came from starting with parallel spins."]}, "run_times": {"relaxation_and_ground_state": ["The learned potential PET-MAD, first guess at the structure, which DFT may not use (12 atoms): 11 s on 4 vCPUs (Intel Xeon).", "Our DFT code, r²SCAN single point, 5 runs (12 atoms): from 14 s (140 k-points, light settings) to 36 s (360 k-points) on 4 vCPUs (AMD EPYC), summing to 1.9 min.", "Our DFT code, r²SCAN relaxation, 2 runs (12 atoms, 5 steps): 15 s (168 k-points) and 20 s (360 k-points) on 16 vCPUs (AMD EPYC).", "Our DFT code, r²SCAN single point with band energies (12 atoms, 210 k-points, bands at 192 k-points): 18 s on 16 vCPUs (Intel Xeon).", "Our DFT code, r²SCAN single point with density of states (12 atoms, 108 k-points, 864-point k-mesh for the density of states): 15 s on 16 vCPUs (AMD EPYC).", "Our DFT code, r²SCAN+SOC single point with density of states (12 atoms, 108 k-points, 864-point k-mesh for the density of states): 51 s on 16 vCPUs (AMD EPYC).", "Together these used 40 vCPU-minutes."]}}